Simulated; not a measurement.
{"formula": "V2Ru3Ir3", "space_group": "Pm", "property": "plasma frequency and Fermi velocity", "method": {"name": "r²SCAN", "program": "The DFT code and BoltzTraP2 26.3.1", "known_error": "In our tests on 28 metals, its plasma frequencies missed the measured ones by 13% in the median and were mostly too high, most of all in the magnets Fe and FeSn, at 1.7 and 2.6 times the measured."}, "notes": ["BoltzTraP2 interpolated the bands from 3900 irreducible k-points. The sums over the Fermi surface are at 300 K, without spin–orbit coupling. The plasma frequency is Drude's, unscreened. All electrons are taken to have one mean free path λ, which isn't calculated. Correlations that make electrons heavier are left out."], "values": {"plasma_frequency_eV": 4.14, "rms_fermi_velocity_1e5_m_per_s": 3.25, "resistivity_times_mean_free_path_1e-16_ohm_m2": 10.7, "lowest_plasma_frequency_eV": 3.77, "highest_plasma_frequency_eV": 4.71, "resistivity_times_mean_free_path_along_best_axis_1e-16_ohm_m2": 8.5, "resistivity_times_mean_free_path_along_worst_axis_1e-16_ohm_m2": 12.5}, "structure": {"cell": {"a": 5.411, "b": 4.281, "c": 5.421, "beta": 119.95}, "sites": [["V", "1a", 0, 0, 0], ["V", "1b", 0.3428, 0.5, 0.6733], ["Ru", "1a", 0.5053, 0, 0.9978], ["Ru", "1a", 0.5075, 0, 0.5124], ["Ru", "1b", 0.8366, 0.5, 0.6754], ["Ir", "1a", 0.0069, 0, 0.5066], ["Ir", "1b", 0.3358, 0.5, 0.1678], ["Ir", "1b", 0.8359, 0.5, 0.1646]], "relaxed_in": "r²SCAN", "starting_structure": "a calculated one from the Open Quantum Materials Database"}, "ground_state": {"method": "r²SCAN", "program": "dft", "energy_above_hull_meV_per_atom": 3, "magnetic_order": "none"}, "notes_on_the_results": {"notes": ["The plasma frequency is 4.71 eV along b, 3.87 at 6° from c and 3.77 at 6° from the normal to the bc plane, with a root mean square of 4.14. On their own k-mesh, these sums have 0.84 states per eV and atom at the Fermi level.", "The resistivity times λ is 8.50 × 10⁻¹⁶ Ω m² along b, 12.2 at 3° from a and 12.5 at 3° from the normal to the ab plane, with a harmonic mean of 10.7."]}, "run_times": {"this_property": ["r²SCAN single point with band energies, 10 runs (8 atoms, 432 k-points): from 13 s (bands at 205 k-points) to 30 s (bands at 1,300 k-points) on 16 vCPUs (AMD EPYC), summing to 3.8 min.", "BoltzTraP2, band interpolation and Boltzmann transport, 3 runs (8 atoms): from 8 s (8 bands, 205 irreducible k-points) to 13 s (9 bands, 1,414 irreducible k-points) on 4 vCPUs (AMD EPYC), summing to 30 s.", "BoltzTraP2, band interpolation and Boltzmann transport (8 atoms, 9 bands, 3,900 irreducible k-points): 49 s on 32 vCPUs (AMD EPYC).", "Together these used 89 vCPU-minutes."]}}